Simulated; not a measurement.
{"formula": "Cu3AsSe3S", "space_group": "Cm", "property": "surface energy and work function", "of": {"face": "(0 0 1)", "terminations": ["half a plane of Cu, with 2 Se at 1.39 Å beneath it as cut", "half a plane of Cu, with SeS at 1.26 Å beneath it as cut"]}, "method": {"name": "r²SCAN on a slab", "program": "dft", "known_error": "In our r²SCAN tests, work functions were 0.2 eV too low on average and up to 0.7 (37 faces of 16 crystals), and five elements' mean surface energies within 21% of measurement; compounds' are untested."}, "notes": ["The surface stress is rough: in our test on one face of a metal, it went from 0.8 to 1.9 N/m with the mesh and the thickness.", "The cut leaves half of one plane on each side, and a face that ends in a whole plane can have very different values.", "The cut breaks 10.0 Cu–Se (2.39 Å) and 3.3 Cu–S (2.25 Å) bonds per nm², for the two new faces together.", "The slab's two sides differ, so its energy and stress are their means, and any pair of numbers is in the order of the terminations.", "The slab is bare and stoichiometric. A learned potential (PET-OMat) chose its cut and starting positions, from which r²SCAN relaxed it, with its middle held. A reconstruction may have been missed, and no other thickness was tried.", "The remaining notes are on the crystal's structure and ground state.", "r²SCAN puts Cu's and Ag's filled d levels too high, so such a compound's gap is typically 0.6 to 1.1 eV too narrow, and can close."], "caution": "Some of these results are doubtful; see the notes after them.", "structure": {"cell": {"a": 7.739, "b": 7.787, "c": 6.666, "beta": 125.11}, "sites": [["Cu", "2a", 0, 0, 0], ["Cu", "4b", 0.0224, 0.2632, 0.5252], ["As", "2a", 0.5228, 0, 0.0103], ["Se", "2a", 0.1359, 0, 0.7512], ["Se", "4b", 0.1451, 0.2454, 0.2693], ["S", "2a", 0.6414, 0, 0.7601]], "relaxed_in": "r²SCAN", "starting_structure": "a calculated one from the Open Quantum Materials Database", "slab": {"atoms": 24, "thickness_A": 16.4, "surface_cell": {"a": 5.49, "b": 5.49, "gamma": 90.4}}}, "values": {"mean_surface_energy_J_per_m2": 0.43, "work_function_eV": [4.84, 4.94], "mean_tensile_surface_stress_averaged_over_directions_N_per_m": 0.1, "outer_atoms_move_out_from_slab_middle_A": [{"Cu": -1.15}, {"Cu": -1.06}]}, "ground_state": {"method": "r²SCAN", "program": "dft", "energy_above_hull_meV_per_atom": 13, "magnetic_order": "none"}, "notes_on_the_results": {"notes": ["Relaxing moves Cu atoms by up to 1.2 Å, so the values are of a face that has rearranged, and may no longer end as it was cut.", "Another cut of this face gives 0.47 J/m², as the mean of its two sides.", "Another cut of this face gives 0.45 J/m², as the mean of its two sides."]}, "run_times": {"this_property": ["The learned potential PET-OMat, first guess at the structure, which DFT may not use (8 atoms): 7 s on 4 vCPUs (Intel Xeon).", "The learned potential PET-OMat, screening and relaxations of candidate slabs, 4 runs (at most 112 atoms): from 48 s (1 face) to 3.0 min (14 faces) on 16 vCPUs, summing to 5.9 min.", "r²SCAN relaxation in a fixed cell, 7 runs (cell with vacuum): from 69 s (24 atoms, 36 k-points, 6 steps) to 4.5 min (24 atoms, 49 k-points, 7 steps) on 16 vCPUs (AMD EPYC), summing to 16 min.", "r²SCAN single point, 12 runs: from 34 s (8 atoms, 1,200 k-points) to 3.4 min (48 atoms, 54 k-points, cell with vacuum) on 16 vCPUs (AMD EPYC), summing to 20 min.", "Together these used 11 vCPU-hours.", "These runs were for 7 cuts of its faces together."]}}